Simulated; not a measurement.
{"formula": "Eu6RuO12", "space_group": "R-3", "property": "plasma frequency and Fermi velocity", "method": {"name": "r²SCAN", "program": "The DFT code and BoltzTraP2 26.3.1", "known_error": "In our tests on 28 metals, its plasma frequencies missed the measured ones by 13% in the median and were mostly too high, most of all in the magnets Fe and FeSn, at 1.7 and 2.6 times the measured."}, "notes": ["BoltzTraP2 interpolated the bands from 376 irreducible k-points. The sums over the Fermi surface are at 300 K, without spin–orbit coupling. The plasma frequency is Drude's, unscreened. All electrons are taken to have one mean free path λ, which isn't calculated. Correlations that make electrons heavier are left out.", "r²SCAN puts europium's filled 4f states too high, so the real crystal may be a semiconductor, with no Fermi surface.", "These are the figures of the magnetic order that is given, and can change much with that order.", "The remaining notes are on the crystal's structure and ground state.", "r²SCAN can make the volume of a compound of divalent Eu 5% too small. It also binds trivalent Eu too weakly, by about 0.6 eV for each Eu atom beyond its usual error, in our test against measurement.", "r²SCAN can give a metal moments that are too large, or that the real one lacks, and can choose the wrong order."], "caution": "The crystal's structure or ground state is in some doubt; see the notes after the results.", "structure": {"cell": {"a": 9.867, "c": 9.506}, "sites": [["Eu", "18f", 0.0494, 0.2587, 0.6528], ["Ru", "3a", 0, 0, 0], ["O", "18f", 0.0343, 0.2259, 0.4026], ["O", "18f", 0.0443, 0.1881, 0.8926]], "relaxed_in": "r²SCAN", "starting_structure": "a guess, made by putting other elements into another crystal's structure, and relaxing or resizing it with learned potentials"}, "values": {"plasma_frequency_eV": 0.68, "rms_fermi_velocity_1e5_m_per_s": 0.63, "resistivity_times_mean_free_path_1e-16_ohm_m2": 72.5, "lowest_plasma_frequency_eV": 0.58, "highest_plasma_frequency_eV": 0.73, "resistivity_times_mean_free_path_along_best_axis_1e-16_ohm_m2": 63.1, "resistivity_times_mean_free_path_along_worst_axis_1e-16_ohm_m2": 103, "spin_polarisation_of_current_percent": 100}, "ground_state": {"method": "r²SCAN", "program": "dft", "energy_above_hull_meV_per_atom": 0, "magnetic_order": "ferromagnetic", "kind_of_order_is_decided_in_this_method": false}, "notes_on_the_results": {"notes": ["The plasma frequency is 0.73 eV in the ab plane and 0.58 along c, with a root mean square of 0.68.", "The resistivity times λ is 63.1 × 10⁻¹⁶ Ω m² in the ab plane and 103 along c, with a harmonic mean of 72.5.", "The mean plasma frequency is 0.68 eV for the majority spin and 0.00 eV for the minority spin, which add in squares. In these sums the two spins have 0.62 and 0.00 states per eV and atom. With one relaxation time, the current's spin polarisation is 100%, in favour of the majority spin.", "The remaining notes are on the crystal's structure and ground state.", "Its Eu has a moment of about 6 μB, which marks it as trivalent, or nearly so. The real trivalent ion has no moment in its ground state, since its orbital moment, which is left out here, cancels its spin. r²SCAN also puts its one empty majority-spin 4f level at or just above the Fermi level, which closes any real gap or makes it far too narrow.", "The magnetic order is undecided, since the lowest states are too close to rank with confidence.", "r²SCAN puts europium's filled 4f states too high, which often closes a gap, and then makes its magnetic order unreliable. In that functional the crystal's electrons nearly fill whole bands, so the real one may well be a semiconductor.", "The ground state leaves out spin–orbit coupling, which is strong on Ru, and can change or remove the moments, and with them the order and any gap."]}, "run_times": {"this_property": ["r²SCAN single point with band energies, 8 runs (19 atoms, 325 k-points, spin-polarised): from 48 s (bands at 50 k-points) to 3.5 min (bands at 172 k-points) on 16 vCPUs, summing to 14 min.", "BoltzTraP2, band interpolation and Boltzmann transport, 3 runs (19 atoms, 12 bands): from 5 s (50 irreducible k-points) to 6 s (376 irreducible k-points) on 4 vCPUs (AMD EPYC), summing to 16 s.", "Together these used 3.8 vCPU-hours."]}}